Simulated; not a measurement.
{"material": "amorphous Ta₈₀Ti₂₀ oxide", "family": "optical oxide films and glasses", "design": {"base": "Ta", "second": "Ti", "second_percent": 20, "third": null, "third_percent": 0, "fourth": null, "fourth_percent": 0}, "nominal_atomic_percent": {"O": 70.59, "Ta": 23.53, "Ti": 5.88}, "method": "One cell of this glass, which learned potentials quenched from the melt and DFT then relaxed. One cell's values scatter about the glass's. Springs kept the hot anions from pairing. So fast a quench leaves more disorder than a real glass has, and the composition may really crystallise or unmix. VASP then calculated the cells in r²SCAN+rVV10 at one k-point, without spin. A cell counts as relaxed if no force is over 0.15 eV/Å. A learned potential proposes how the ions follow a strain or a field, and directions in which it slides are pinned. That can leave one cell's modulus a fifth too high. The moduli are Voigt's averages, an upper bound. Neighbours are counted within 1.32 times the cation's usual distance to its three nearest anions, and their means are over the cations. The mean bond length averages each kind of bond's median. The formation energy is from the elements' crystals and molecules, whose runs had their own cutoff and k-meshes, with no correction. The electrons' responses are plain r²SCAN's. The spectrum is of independent electrons on a finer mesh, with the empty bands raised by HSE06's shift. Tauc's line is fitted where α is 30,000 to 200,000 per cm, and no gap is given where it ends well below the cells' lowest transitions. The index is at 633 nm, from ε∞ in a finite field, with that spectrum's dispersion.", "check_against_measurements": {"summary": "Against measurements on dense films and bulk glasses of oxides and oxynitrides, this method's mean error, and its root-mean-square error in a change, were: density 1% low and 5% (45 cases); Young's modulus 18% low and 21% (29 cases); index 1% high and 3% (34 cases); dielectric constant κ 3% low and 37% (76 cases); Tauc gap 13% low and 23% (31 cases, and 1 with no value). Over amorphous materials of all sorts, they were 1% high and 2% for 50 bond lengths, and 1% high and 13% for 53 coordination numbers. No formation energy or thermal conductivity was compared.", "properties": {"density": {"bar": "met", "least_change_taken_as_resolved": "12%"}, "Young's modulus": {"bar": "missed, with an error in a change of 21% (23% among films), against a bar of 11% and 64% for predicting no change", "least_change_taken_as_resolved": "26%"}, "refractive index": {"bar": "missed, with an error in a change of 4.1% among films, against a bar of 3.5% and 19% for predicting no change", "least_change_taken_as_resolved": "7%"}, "dielectric constant κ": {"bar": "missed, with an error in a change of 37% (45% among films), against a bar of 15% and 90% for predicting no change", "least_change_taken_as_resolved": "57%"}, "Tauc gap": {"bar": "missed, with an error in a change of 23%, against a bar of 9% and 39% for predicting no change", "least_change_taken_as_resolved": "26%"}, "mean bond length": {"bar": "missed, with an error in a change of 2.7% among films, against a bar of 2% and 22% for predicting no change", "least_change_taken_as_resolved": "4%"}, "mean coordination number": {"bar": "missed, with an error in a change of 13% (15% among films), against a bar of 10% and 69% for predicting no change", "least_change_taken_as_resolved": "17%"}}}, "atoms_in_the_cell": {"O": 72, "Ta": 24, "Ti": 6}, "density_g_per_cm3": 6.925, "youngs_modulus_gpa": 105.308, "mean_coordination": 5.767, "mean_bond_length_angstrom": 1.96, "formation_energy_ev_per_atom": -3.086, "static_dielectric_constant": 18.969, "refractive_index": 2.142, "tauc_gap_ev": 4.543, "bulk_modulus_gpa": 75.589, "shear_modulus_gpa": 41.532, "electronic_dielectric_constant": 4.391, "hse06_gap_between_levels_at_gamma_ev": 4.458, "failures": [], "structure_from_the_learned_potential": {"cubic_cell_side_angstrom": 11.22, "positions_angstrom": {"O": [[7.683, 0.706, 7.293], [5.781, 3.66, 8.951], [7.43, 10.641, 5.001], [0.307, 7.719, 3.657], [9.782, 2.117, 8.094], [3.508, 9.102, 7.866], [1.906, 10.897, 6.488], [5.343, 0.812, 1.184], [3.675, 2.291, 10.909], [4.438, 10.516, 5.611], [5.323, 6.302, 9.875], [8.347, 1.154, 9.855], [7.831, 5.948, 10.808], [1.346, 9.954, 4.049], [2.774, 6.5, 9.073], [3.661, 2.971, 2.352], [7.814, 10.634, 0.534], [9.807, 4.93, 7.486], [3.187, 0.566, 8.904], [9.656, 4.403, 4.825], [9.742, 10.712, 2.602], [1.672, 7.087, 0.171], [4.651, 5.276, 3.121], [0.933, 8.245, 7.582], [9.851, 10.02, 10.076], [3.296, 0.413, 3.179], [7.372, 5.984, 7.747], [6.393, 9.494, 6.945], [5.933, 1.612, 5.029], [1.249, 4.391, 0.866], [1.345, 9.418, 9.844], [3.641, 5.425, 0.731], [9.222, 1.965, 4.301], [9.201, 8.924, 7.584], [0.761, 3.355, 6.095], [10.323, 2.887, 2.295], [10.585, 7.315, 9.797], [2.183, 5.582, 6.473], [7.658, 1.056, 2.516], [2.755, 8.716, 2.228], [2.344, 6.13, 3.38], [3.791, 8.464, 10.992], [7.691, 2.816, 0.823], [8.468, 4.925, 2.254], [4.531, 7.03, 6.906], [1.299, 3.868, 3.488], [0.269, 2.282, 9.831], [1.551, 1.784, 1.328], [6.868, 6.97, 2.275], [3.048, 3.252, 8.22], [2.778, 10.898, 0.526], [4.451, 7.813, 4.087], [0.254, 9.42, 1.347], [8.849, 7.087, 5.685], [10.176, 4.091, 10.941], [6.581, 8.029, 5.062], [2.953, 2.01, 5.549], [8.238, 3.777, 9.237], [0.098, 10.877, 8.316], [4.445, 4.068, 5.813], [7.406, 3.455, 6.636], [5.397, 1.529, 7.616], [0.511, 4.997, 9.254], [10.373, 0.866, 0.244], [9.636, 9.595, 4.84], [6.03, 1.436, 9.952], [2.725, 8.308, 5.633], [8.892, 8.335, 1.195], [6.727, 3.417, 3.566], [0.632, 1.276, 4.351], [10.304, 6.319, 1.093], [6.807, 5.395, 5.03]], "Ta": [[10.255, 3.824, 8.99], [2.875, 4.653, 2.257], [2.131, 9.161, 0.46], [6.031, 0.27, 6.299], [8.205, 8.89, 5.935], [3.493, 1.246, 1.457], [10.255, 0.796, 9.463], [10.733, 8.784, 8.738], [6.789, 5.275, 9.324], [7.019, 1.083, 0.395], [11.149, 3.11, 4.429], [4.864, 8.606, 5.937], [2.262, 0.46, 4.78], [9.602, 9.941, 0.79], [0.092, 2.641, 0.691], [2.699, 3.689, 6.489], [5.875, 6.498, 3.725], [2.21, 10.395, 8.259], [8.283, 3.113, 2.632], [7.263, 2.16, 8.453], [2.254, 7.913, 3.815], [8.532, 5.265, 6.137], [0.297, 5.859, 11.02], [2.613, 7.166, 7.364]], "Ti": [[10.992, 9.404, 3.471], [6.085, 3.445, 5.299], [3.714, 6.704, 10.636], [8.426, 6.434, 1.204], [8.603, 0.328, 3.844], [4.234, 2.16, 9.274]]}}, "structure_relaxed_by_dft": {"cubic_cell_side_angstrom": 11.151, "positions_angstrom": {"O": [[7.614, 0.704, 7.224], [5.742, 3.683, 8.894], [7.322, 10.55, 4.95], [0.267, 7.657, 3.635], [9.726, 2.093, 8.019], [3.483, 9.012, 7.835], [1.864, 10.801, 6.462], [5.321, 0.776, 1.17], [3.651, 2.308, 10.856], [4.356, 10.45, 5.568], [5.33, 6.345, 9.766], [8.286, 1.135, 9.789], [7.818, 5.95, 10.734], [1.342, 9.853, 4.038], [2.756, 6.426, 9.031], [3.673, 2.918, 2.381], [7.774, 10.537, 0.535], [9.783, 4.931, 7.417], [3.181, 0.577, 8.843], [9.59, 4.363, 4.771], [9.718, 10.687, 2.605], [1.696, 7.051, 0.202], [4.608, 5.219, 3.126], [0.896, 8.172, 7.518], [9.781, 9.94, 10.029], [3.295, 0.353, 3.151], [7.372, 6.004, 7.666], [6.331, 9.435, 6.911], [5.874, 1.607, 4.956], [1.266, 4.338, 0.869], [1.317, 9.331, 9.786], [3.672, 5.351, 0.694], [9.153, 1.939, 4.309], [9.094, 8.848, 7.561], [0.701, 3.275, 6.135], [10.275, 2.89, 2.306], [10.522, 7.236, 9.753], [2.099, 5.551, 6.383], [7.642, 1.052, 2.48], [2.792, 8.693, 2.223], [2.297, 6.112, 3.271], [3.806, 8.429, 10.918], [7.651, 2.818, 0.802], [8.415, 4.925, 2.258], [4.489, 6.936, 6.86], [1.348, 3.825, 3.539], [0.289, 2.25, 9.773], [1.537, 1.75, 1.348], [6.765, 6.951, 2.201], [3.012, 3.292, 8.182], [2.76, 10.852, 0.462], [4.397, 7.757, 4.06], [0.285, 9.366, 1.341], [8.824, 7.074, 5.589], [10.121, 4.077, 10.852], [6.525, 7.97, 5.025], [2.937, 1.977, 5.54], [8.202, 3.769, 9.159], [0.084, 10.788, 8.251], [4.393, 4.079, 5.765], [7.361, 3.445, 6.588], [5.341, 1.574, 7.538], [0.567, 4.946, 9.192], [10.289, 0.847, 0.256], [9.557, 9.603, 4.839], [5.984, 1.449, 9.874], [2.694, 8.241, 5.611], [8.878, 8.292, 1.362], [6.677, 3.399, 3.526], [0.637, 1.235, 4.324], [10.27, 6.273, 1.106], [6.775, 5.366, 4.992]], "Ta": [[10.219, 3.801, 8.894], [2.877, 4.605, 2.236], [2.135, 9.101, 0.463], [5.947, 0.285, 6.245], [8.113, 8.842, 5.91], [3.481, 1.225, 1.448], [10.185, 0.776, 9.407], [10.644, 8.716, 8.689], [6.776, 5.289, 9.246], [6.991, 1.07, 0.383], [11.081, 3.06, 4.419], [4.802, 8.529, 5.92], [2.278, 0.416, 4.761], [9.563, 9.884, 0.821], [0.099, 2.626, 0.682], [2.645, 3.668, 6.44], [5.833, 6.468, 3.685], [2.192, 10.324, 8.231], [8.242, 3.099, 2.616], [7.214, 2.175, 8.378], [2.229, 7.879, 3.785], [8.487, 5.263, 6.074], [0.322, 5.822, 10.948], [2.561, 7.094, 7.328]], "Ti": [[10.89, 9.337, 3.487], [6.019, 3.443, 5.256], [3.732, 6.668, 10.572], [8.391, 6.418, 1.216], [8.539, 0.31, 3.848], [4.203, 2.19, 9.217]]}}, "run_times": ["melt and quench on the learned potential PET-MAD-S 1.6 (with VASP's single points, to correct its pressure), 6 runs (102 atoms): 7,784 to 9,038 s each on 4 vCPUs (AMD EPYC).", "r²SCAN+rVV10 relaxation in VASP, 6 runs (102 atoms): 501 to 2,742 s each on 16 vCPUs (AMD EPYC, Intel Xeon).", "r²SCAN response to a field in VASP, 4 runs (102 atoms): 1,270 to 4,110 s each on 16 vCPUs (AMD EPYC, Intel Xeon).", "r²SCAN+rVV10 force constants in VASP, 4 runs (102 atoms): 548 to 1,206 s each on 16 vCPUs (AMD EPYC, Intel Xeon).", "r²SCAN+rVV10 elastic constants in VASP, 6 runs (102 atoms): 1,158 to 1,487 s each on 16 vCPUs (AMD EPYC, Intel Xeon).", "HSE06 levels in VASP, 4 runs (102 atoms): 323 to 392 s each on 16 vCPUs (AMD EPYC).", "r²SCAN optical spectrum in VASP, 4 runs (102 atoms): 634 to 1,005 s each on 16 vCPUs (AMD EPYC, Intel Xeon).", "r²SCAN response to a field in VASP (again, by damped steps, as the Born charges had missed their sum rule), 2 runs (102 atoms): 4,344 to 5,020 s each on 16 vCPUs (AMD EPYC)."]}